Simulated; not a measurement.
{"series": "Fe adatoms on Ge(100), with different endings", "what_changes": "the surface's ending", "about": "These values are gathered from the members' own records, and the series may have further members that aren't given here. A pair of members is compared in the methods that have both. The methods disagree on it if two put it in opposite orders, each by more than any stated margin, and it's otherwise too close to tell if one is within that margin. Signs are counted likewise. A percentage is null where the mean size is within the margin. Agreement between methods doesn't show that they're right.", "quantities": [{"quantity": "adsorption energy, in eV", "methods_and_checks": ["Plane-wave PAW in the DFT code. Sites and paths were searched on a learned potential that was corrected to each member's first method, and were converged in every semilocal one, while any hybrid's values are single points. An adsorption energy is from the clean slab and the free atom, and is negative where the atom binds. Against 26 measured adsorption energies of metal atoms, nearly all on metals, r²SCAN+rVV10's median error is 26% (0.53 eV; always guessing the measured median gives 15%), and it binds too strongly in 21. That misses our mark of 10%."], "members": [{"member": "Ge(100)-(2×1), with one H on each dimer atom", "note": "Its own record lists a doubt. The search's lowest site opens no bond of the surface's caps. A separate start, with the atom inside one of the surface's bonds to H, ended with one Ge–H bond open, 1.04 eV higher in r²SCAN+rVV10. That is only a local minimum, and the search itself converged a lower one with such a bond open, 0.38 eV above its lowest site.", "r²SCAN+rVV10": -2.548, "rev-vdW-DF2": -2.791, "PBEsol": -3.218, "HSE06+D3(BJ)": -1.961}, {"member": "bare Ge(100), with buckled dimers (p(2×2))", "note": "Its own record lists a doubt, and the adatom is only metastable on the surface. A rearranged structure has an adsorption energy of -4.16 eV in r²SCAN+rVV10.", "r²SCAN+rVV10": -3.317, "rev-vdW-DF2": -3.752, "PBEsol": -4.444}], "agreement": {"margin": 0.02, "all methods": {"on_each_member's_sign": {"agree": 2, "disagree": 0}, "on_each_pair's_order": {"agree": 1, "disagree": 0}}, "rev-vdW-DF2 against r²SCAN+rVV10": {"on_each_member's_sign": {"agree": 2, "disagree": 0}, "on_each_pair's_order": {"agree": 1, "disagree": 0}, "mean_difference": -0.339, "mean_absolute_difference_as_percent_of_the_mean_size": 11.6, "mean_absolute_difference_in_changes_between_members_as_percent_of_their_mean_size": 25.0}, "PBEsol against r²SCAN+rVV10": {"on_each_member's_sign": {"agree": 2, "disagree": 0}, "on_each_pair's_order": {"agree": 1, "disagree": 0}, "mean_difference": -0.898, "mean_absolute_difference_as_percent_of_the_mean_size": 30.6, "mean_absolute_difference_in_changes_between_members_as_percent_of_their_mean_size": 59.4}}}]}